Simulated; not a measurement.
{"formula": "Fr2Cu3NiF10", "space_group": "P-1", "property": "refractive index and optical absorption", "method": {"name": "r²SCAN+U by independent particles, moved to HSE06's gap, without excitons, local fields, phonons or spin–orbit coupling", "program": "dft", "known_error": "We have no test on magnets, and in our tests on 54 other crystals with direct gaps over 1.2 eV, it missed the refractive index measured below the gap by 3% on average."}, "notes": ["The onsets share the error of HSE06's gap. In our tests on 44 magnetic insulators of 3d metals, HSE06 missed the measured gap, mostly an edge of absorption, by 0.7 eV on average, and was usually too wide.", "Coordinates of k are in the reciprocal axes of the conventional cell.", "The remaining notes are on the crystal's structure and ground state.", "Nearly all the compounds of Fr from which the hull is built are copies of like elements' compounds, so a missing competing phase is likelier than usual.", "r²SCAN+U can choose the wrong magnetic order, or give one to a crystal that really has none."], "caution": "Some of these results are doubtful; see the notes after them.", "structure": {"cell": {"a": 6.499, "b": 7.059, "c": 7.195, "alpha": 61.9, "beta": 62.74, "gamma": 68.31}, "sites": [["Fr", "2i", 0.3993, 0.3696, 0.3687], ["Cu", "1a", 0, 0, 0], ["Cu", "1c", 0, 0.5, 0], ["Cu", "1d", 0.5, 0, 0], ["Ni", "1b", 0, 0, 0.5], ["F", "2i", 0.0306, 0.6743, 0.6936], ["F", "2i", 0.1089, 0.0349, 0.6967], ["F", "2i", 0.2132, 0.276, 0.9037], ["F", "2i", 0.306, 0.8284, 0.0145], ["F", "2i", 0.338, 0.9511, 0.3079]], "relaxed_in": "r²SCAN+U (U = 2.4 eV on Ni)", "starting_structure": "a guess, made by putting other elements into another crystal's structure, with its cell estimated from like compounds, by learned potentials and a fit to DFT's volumes"}, "values": {"refractive_index_at_long_wavelengths": 1.55, "electronic_permittivity": 2.41, "refractive_index_at_589_nm": 1.57, "refractive_index_at_589_nm_by_polarisation": {"at 29° from b": 1.54, "at 31° from c": 1.58, "at 57° from a": 1.59}, "birefringence_at_long_wavelengths": 0.044, "birefringence_at_589_nm": 0.052, "abbe_number": 51, "onset_of_direct_absorption_at_1_per_μm_eV": 4.45, "onset_above_band_gap_eV": 0.16, "onset_of_direct_absorption_at_10_per_μm_eV": 4.65, "direct_absorption_at_589_nm_per_μm": 0, "efficiency_of_an_ideal_solar_cell_0.5_μm_thick_by_direct_absorption_percent": 0.0}, "ground_state": {"method": "r²SCAN+U", "program": "dft", "energy_above_hull_meV_per_atom": 0, "magnetic_order": "ferrimagnetic"}, "notes_on_the_results": {"notes": ["Every transition is moved up by 3.18 eV, which makes the least direct gap 4.44 eV, as in HSE06. The band gap in HSE06 is 4.29 eV, and without a phonon or the flip of a spin nothing is absorbed between the two.", "The transition across r²SCAN+U's least direct gap, at a point near k = (−0.03, 0.25, 0.04), is weak: its Kane energy 2|p|²/m is 0.02 eV, as a mean over polarisations. No transition at that point up to 3.0 eV higher has a mean Kane energy of 1 eV.", "Some polarisation reaches 1 per μm at 4.44 eV, and at 4.91 eV all of them do, a spread of 0.47 eV. The first polarisation lies at 52° from b and the last at 63° from b, 88° apart.", "Up to 11 eV, the mean ε₂, smoothed by 0.1 eV, has 5 peaks, of which the lowest in energy and the most prominent are 0.83 at 4.7 eV, 0.61 at 6.4 eV, 0.97 at 9.2 eV and 1.2 at 10.7 eV.", "The shift exceeds the gap that it corrects, so the strength of the absorption near the edge is uncertain. Where that absorption is strong, the index is uncertain too, even at long wavelengths. In a magnet one shift for all transitions is crude, and those within an ion's own shell, which colour many such crystals, are missing.", "The remaining notes are on the crystal's structure and ground state.", "The crystal has moments on Cu, which has no U, and in our tests on such compounds the gap in r²SCAN+U was typically a third of HSE06's."]}, "run_times": {"this_property": ["HSE06 single point with band energies (16 atoms, 36 k-points, bands at 7 k-points, spin-polarised): 74 s on 32 vCPUs (Intel Xeon).", "r²SCAN+U single point with independent-particle optics, 2 runs (16 atoms, 180 k-points, spin-polarised): 2.0 min (1 k-point for the optics, 27 empty bands) and 35 min (58 empty bands, k·p interpolation between the k-points) on 16 vCPUs (Intel Xeon).", "Together these used 11 vCPU-hours."]}}